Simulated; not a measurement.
{"formula": "GaGeAsS", "space_group": "P3m1", "property": "second-order optical susceptibility", "method": {"name": "r²SCAN perturbation theory to third order, for the electrons at low frequency with the ions held, on the structure from r²SCAN+rVV10", "program": "The DFT code, with our own scripts for the figures over directions", "known_error": "In our tests on CdTe, ZnGeP₂, GaAs and ZnO, whose gaps in r²SCAN are under 1.5 eV, the largest entries were 1.2, 1.2, 1.35 and 3.2 times those measured with infrared light (ZnO's by Zu et al., arXiv:2304.14532), and a smaller entry was far rougher."}, "notes": ["The response has local fields but no excitons, and keeps r²SCAN's own gap, which is about 1.6 eV on its k-mesh, though a mesh can miss the band edges.", "d is half of χ⁽²⁾, in Voigt's notation with x along a and z along c. Symmetry, and Kleinman's at low frequency, gives the entries that aren't listed, and all change sign in the inverted crystal.", "A powder's d is Kurtz and Perry's root mean square over orientations, which ignores phase matching. The largest d is a size, without its sign.", "The remaining notes are on the crystal's structure and ground state.", "The gap in r²SCAN+rVV10 is typically 20 to 30% too narrow, by our tests."], "values": {"powder_d_pm_per_V": 15.9, "largest_d_with_pump_and_harmonic_polarised_alike_pm_per_V": 22.8, "light_polarised_for_that_d": "at θ = 62° from z and φ = −30° from x", "d_pm_per_V": {"d22": 14.0, "d31": 11.1, "d33": 9.53}, "refractive_indices_for_light_polarised": {"across c": 3.041, "along c": 2.552}, "miller_ratio_pm_per_V": 0.04}, "structure": {"cell": {"a": 3.701, "c": 7.781}, "sites": [["Ga", "1a", 0, 0, 0], ["Ge", "1a", 0, 0, 0.3117], ["As", "1b", "1/3", "2/3", 0.4587], ["S", "1c", "2/3", "1/3", 0.8719]], "relaxed_in": "r²SCAN+rVV10", "starting_structure": "a calculated one from the Alexandria database"}, "ground_state": {"method": "r²SCAN+rVV10", "program": "dft", "energy_above_hull_meV_per_atom": 42, "magnetic_order": "none"}, "notes_on_the_results": {"notes": ["Miller's ratio is the powder's d over the cube of the mean linear susceptibility. The run bounds its own numerical error at 0.01 pm/V in an entry of d."]}, "run_times": {"this_property": ["r²SCAN DFPT Raman tensors and χ⁽²⁾ with their ground state (4 atoms, 108 k-points, 2,312-point k-mesh for the density and further k-points of its own for the field's response): 8.4 min on 16 vCPUs (Intel Xeon)."]}}